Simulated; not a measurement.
{"formula": "Ba5PbI4", "space_group": "I4/m", "property": "electric field gradients and quadrupole couplings", "method": {"name": "r²SCAN+rVV10", "program": "dft", "known_error": "In our tests on 74 crystals, 83 quadrupole couplings of various elements lay typically 10% from the measured ones, and within 25% four times in five, though small ones can be far off."}, "notes": ["The gradients are for atoms at rest. Vzz is the tensor's principal value of largest size. A coupling is the size of eQVzz/h, for the isotope's tabulated quadrupole moment Q (Stone, IAEA, INDC(NDS)-0833, 2021). A site's number counts its element's sites in the structure's order.", "Spin–orbit coupling is left out, which can move the gradients at and beside Pb and I. In our tests it moved some heavy elements' by next to nothing, and Bi's in Bi₂Se₃ by over half.", "We haven't compared a gradient at Pb with measurement, so the known error doesn't cover it."], "caution": "Some of these results are doubtful; see the notes after them.", "values": {"sites": {"Ba1": {"Vzz_1e21_V_per_m2": -16.1, "asymmetry": 0.0, "isotope": "137Ba", "quadrupole_coupling_size_MHz": 91.6, "highest_NQR_line_MHz": 45.8}, "Ba2": {"Vzz_1e21_V_per_m2": -7.07, "asymmetry": 0.09, "isotope": "137Ba", "quadrupole_coupling_size_MHz": 40.3, "highest_NQR_line_MHz": 20.2}, "Pb": {"Vzz_1e21_V_per_m2": 10.9, "asymmetry": 0.0}, "I": {"Vzz_1e21_V_per_m2": 2.01, "asymmetry": 0.97, "Vzz_axis": "at right angles to c", "isotope": "127I", "quadrupole_coupling_size_MHz": 33.4, "highest_NQR_line_MHz": 8.88}}}, "structure": {"cell": {"a": 11.126, "c": 7.003}, "sites": [["Ba", "2a", 0, 0, 0], ["Ba", "8h", 0.2135, 0.3995, 0], ["Pb", "2b", 0, 0, 0.5], ["I", "8h", 0.0951, 0.6937, 0]], "relaxed_in": "r²SCAN+rVV10", "starting_structure": "a calculated one from the Alexandria database"}, "ground_state": {"method": "r²SCAN+rVV10", "program": "dft", "energy_above_hull_meV_per_atom": 0, "magnetic_order": "none"}, "notes_on_the_results": {"notes": ["By Löwdin's projections, I's p orbital along the axis of Vzz holds 1.74 electrons, and the two across it 1.74 each on average. These counts move charge from anions to cations, so they compare only between sites with like neighbours, and to about 0.03 electron. In our tests an imbalance of under 0.2 electron followed the gradient poorly.", "At Ba1, Ba2 and Pb, a coarser mesh of k-points may change the gradient by up to a quarter, or by 0.04 × 10²¹ V/m² where it is small.", "Where the asymmetry is near 1, Vzz's sign and axis say little."]}, "run_times": {"this_property": ["r²SCAN+rVV10 single point with electric field gradients, 2 runs (10 atoms): 18 s (500 k-points) and 35 s (1,215 k-points) on 16 vCPUs (AMD EPYC).", "r²SCAN+rVV10 single point (10 atoms, 256 k-points): 14 s on 16 vCPUs (AMD EPYC).", "Together these used 18 vCPU-minutes."]}}